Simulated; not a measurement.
{"material": "amorphous SiO₂/largely crystalline HfO₂ with an oxide layer of 50% Lu and 50% Y", "family": "dipole layers between amorphous silica and largely crystalline hafnia", "design": {"dopant": "Lu", "codopant": "Y", "share": 50}, "added_cations_1e14_per_cm2": {"Lu": 3.63, "Y": 3.63}, "method": "Learned potentials made this structure. NEP89 quenched the two films, and PET-MAD relaxed them, and then, with every mass set to 25 u, melted the middle of the stack at 5000 K, held it at 3200 K for 4.5 ps, cooled it to 1400 K in 9 ps and then to 100 K, and relaxed it. r²SCAN at 500 eV (PAW, Γ point, dipole correction) then relaxed it for up to 12 steps, towards 0.12 eV/Å. Atoms tagged 0 stayed where the potentials put them, and those tagged 2 moved as one body. The undoped stacks' and crystalline oxides' values were calculated beforehand in the DFT code, with the same PAW files. A threshold shift is the vacuum step of a blank, which is the same stack with a layer of HfO₂, less this stack's.", "check_against_measurements": "This method missed its check: for six elements, differences between mean shifts were 0.32 V off, where 0.25 was allowed and predicting no change gives 0.44. That supports a large change's direction, and not its size. The other quantities are unchecked. No measured shift was compared for Lu. Measured with Y alone, in other stacks: −0.14 V for 0.1 nm of its oxide, and −0.22 V for 0.7 nm (Zheng et al., IEEE Transactions on Electron Devices, 2022).", "limits": "There is no silicon channel, gate metal or fixed charge, and the layer was put at the interface by hand. The potentials have no explicit long-range electrostatics. PET-MAD's energies favour large dipoles more than r²SCAN's do, so it probably exaggerates differences between layers. The slab's free faces can set its gap. The melt's height is fixed by an assumed volume for each oxide, which the added thickness mostly repeats.", "note": "This is one small glass. Its step scatters from glass to glass by 0.6 to 1.2 V, depending on the layer, so only the mean of many is a prediction. A state's shares are as the DFT code divides it among the atoms, and another division would give other shares.", "zero_of_the_shifts": "The blank only adds HfO₂ to HfO₂, which should shift nothing, yet its vacuum step lies 0.26 ± 0.05 V from that of the stack with no layer, for an unknown cause. So the zero of these shifts is unsure by about that much, and those from the blank were mostly more negative than the measured ones.", "threshold_shift_of_all_cells_V": {"mean": -0.373, "standard_error": 0.077, "cells": 128, "mean_from_the_stack_with_no_layer": -0.108}, "r2SCAN": {"vacuum_step_hafnia_less_silica_eV": -1.169, "slab_gap_eV": 3.989, "highest_filled_state_shares": {"O": 0.88, "Si": 0.0, "Hf": 0.01, "Lu": 0.08, "Y": 0.03}, "lowest_empty_state_shares": {"O": 0.41, "Si": 0.0, "Hf": 0.59, "Lu": 0.0, "Y": 0.0}, "threshold_shift_V": -0.259, "largest_force_left_eV_per_angstrom": 0.611, "dopants": {"Lu": {"effective_coordination_number": 5.14, "oxygen_bond_angstrom": 2.205, "share_of_its_oxygens_on_Si": 0.43, "share_of_its_oxygens_on_Hf": 0.43}, "Y": {"effective_coordination_number": 4.83, "oxygen_bond_angstrom": 2.232, "share_of_its_oxygens_on_Si": 0.44, "share_of_its_oxygens_on_Hf": 0.44}}, "Si_O_Si_bridges": 43, "oxygens_on_one_Si": 10, "O_O_bonds": 0}, "structure_from_the_learned_potentials": {"cell_angstrom": [10.5, 10.5, 29.0], "elements": "O Si Si Si O O O Si O O O Si Si O Si O Si Si Si O Si O O Si O O O Si Si O O O O O Si O O Si O O Si O O O O Si O O Si O O O O Si O Si O O O Si Si O O Si O O O O O O O O O O O O O O O Hf O O O Hf O O O Hf O O Hf O Hf O O O O Hf O O O Hf O O Hf O O Hf Hf Hf O O O Hf O Hf O O O O O Hf Hf Hf Hf O O O Hf Hf O O Hf O O O Hf Hf Hf O Hf O O O O Lu Y O O O Lu O O O O Y O Y O O O Y Lu Lu", "tags": "00111100000110111001000110100110001110100111110011010100111110001101111012212111111212121221211121122221122121122121221212122111122212221121222111111111111111111111", "positions_angstrom": [[3.377, 3.662, 5.785], [4.443, 4.417, 6.768], [7.278, 6.727, 8.886], [3.997, 8.001, 11.286], [10.212, 7.603, 14.605], [0.56, 4.758, 11.992], [4.053, 10.207, 8.233], [3.452, 9.07, 7.23], [10.32, 10.194, 5.598], [0.429, 7.787, 6.881], [9.6, 4.135, 7.096], [6.611, 8.634, 12.629], [5.001, 10.465, 9.474], [0.727, 4.237, 5.141], [7.537, 3.905, 13.899], [4.802, 1.559, 9.657], [0.944, 8.496, 11.227], [1.226, 7.245, 8.23], [0.24, 4.218, 8.215], [6.748, 4.698, 15.086], [5.361, 7.169, 6.713], [0.87, 9.965, 8.053], [9.397, 2.346, 5.107], [9.364, 8.346, 13.379], [0.92, 1.34, 9.712], [4.699, 8.564, 6.326], [7.419, 9.23, 11.334], [9.644, 3.925, 5.509], [10.428, 0.563, 8.728], [3.671, 3.402, 10.916], [9.118, 10.458, 9.49], [4.219, 6.012, 6.646], [7.773, 5.666, 7.74], [6.551, 6.678, 5.721], [0.879, 1.118, 11.313], [3.8, 6.553, 10.655], [10.454, 3.727, 9.674], [0.819, 9.331, 6.553], [9.066, 4.335, 13.826], [2.749, 7.837, 8.068], [1.814, 3.294, 5.987], [8.22, 8.039, 9.112], [0.553, 10.049, 11.439], [7.799, 7.664, 13.347], [6.596, 4.352, 12.581], [3.526, 2.421, 12.325], [6.019, 4.172, 6.376], [0.948, 5.666, 8.326], [7.851, 9.483, 9.778], [6.558, 10.197, 9.121], [9.992, 1.498, 7.475], [3.079, 3.624, 13.305], [1.41, 1.772, 5.577], [4.668, 3.169, 9.622], [2.364, 9.515, 6.102], [7.235, 5.285, 6.231], [4.871, 9.254, 19.385], [2.281, 1.419, 12.001], [0.817, 7.832, 9.74], [10.086, 3.699, 11.256], [7.054, 4.553, 11.032], [4.112, 3.984, 8.293], [5.928, 7.349, 8.241], [10.37, 1.303, 5.893], [7.116, 6.046, 10.354], [10.28, 2.184, 11.857], [1.483, 3.366, 7.585], [10.254, 7.794, 12.121], [4.483, 9.414, 10.593], [8.525, 3.965, 11.104], [6.124, 3.733, 10.001], [8.346, 4.826, 5.114], [8.608, 4.059, 20.007], [3.438, 5.384, 22.075], [10.437, 0.133, 22.072], [8.678, 1.544, 20.285], [6.937, 7.911, 21.885], [3.438, 4.27, 18.049], [2.453, 8.333, 11.84], [3.319, 8.046, 19.829], [5.194, 6.817, 20.21], [1.66, 1.574, 20.18], [4.959, 5.987, 16.441], [10.438, 3.91, 23.461], [3.275, 6.808, 18.31], [8.686, 2.616, 23.832], [1.698, 4.046, 19.83], [1.688, 1.247, 22.355], [3.582, 1.4, 18.277], [5.187, 7.869, 23.84], [3.438, 3.909, 23.458], [6.86, 4.362, 18.053], [5.19, 1.246, 22.355], [1.578, 6.78, 20.262], [1.761, 9.27, 19.472], [10.154, 9.485, 17.892], [3.436, 2.658, 21.871], [8.727, 0.305, 18.732], [5.346, 1.48, 20.176], [1.692, 5.056, 23.892], [3.438, 0.131, 22.069], [8.688, 6.502, 22.372], [1.687, 2.616, 23.826], [5.127, 4.048, 19.92], [1.641, 5.402, 18.263], [8.688, 10.313, 23.889], [10.439, 5.386, 22.079], [6.919, 8.179, 19.738], [10.437, 9.166, 23.467], [9.71, 7.999, 16.513], [4.364, 2.835, 15.699], [5.188, 2.615, 23.827], [10.43, 2.661, 21.874], [8.635, 5.499, 18.5], [5.188, 5.055, 23.89], [0.018, 8.203, 19.778], [10.429, 7.913, 21.886], [8.685, 7.87, 23.847], [8.78, 6.203, 16.491], [6.936, 2.659, 21.872], [5.248, 7.787, 12.368], [8.687, 1.249, 22.357], [6.891, 3.02, 19.806], [5.19, 6.498, 22.368], [6.939, 3.908, 23.46], [0.001, 6.952, 18.181], [5.803, 0.606, 16.3], [7.105, 1.749, 18.188], [5.392, 0.428, 18.364], [3.438, 9.164, 23.464], [6.94, 5.384, 22.077], [1.689, 10.311, 23.886], [10.446, 2.922, 19.735], [5.187, 10.311, 23.887], [1.685, 7.87, 23.839], [8.69, 5.057, 23.893], [5.037, 5.597, 18.451], [3.382, 2.853, 19.698], [6.938, 9.164, 23.466], [10.302, 4.379, 18.243], [1.688, 6.499, 22.369], [6.939, 0.131, 22.072], [3.436, 7.909, 21.884], [8.642, 6.792, 20.12], [6.173, 9.715, 13.741], [6.308, 2.937, 16.327], [6.816, 6.809, 15.754], [7.408, 2.344, 14.5], [2.396, 6.017, 13.78], [10.278, 1.584, 18.191], [7.593, 0.175, 14.831], [2.42, 0.008, 16.121], [8.802, 9.311, 20.116], [6.843, 6.921, 18.177], [7.065, 9.692, 18.388], [0.348, 5.457, 14.298], [9.195, 9.89, 13.696], [4.039, 0.801, 14.986], [4.637, 1.502, 12.942], [8.021, 8.811, 16.037], [1.486, 5.186, 16.241], [3.461, 4.783, 15.326], [1.629, 0.385, 17.985], [2.646, 5.26, 11.893]]}, "structure_after_r2SCAN": {"cell_angstrom": [10.5, 10.5, 29.0], "elements": "O Si Si Si O O O Si O O O Si Si O Si O Si Si Si O Si O O Si O O O Si Si O O O O O Si O O Si O O Si O O O O Si O O Si O O O O Si O Si O O O Si Si O O Si O O O O O O O O O O O O O O O Hf O O O Hf O O O Hf O O Hf O Hf O O O O Hf O O O Hf O O Hf O O Hf Hf Hf O O O Hf O Hf O O O O O Hf Hf Hf Hf O O O Hf Hf O O Hf O O O Hf Hf Hf O Hf O O O O Lu Y O O O Lu O O O O Y O Y O O O Y Lu Lu", "tags": "00111100000110111001000110100110001110100111110011010100111110001101111012212111111212121221211121122221122121122121221212122111122212221121222111111111111111111111", "positions_angstrom": [[3.377, 3.662, 5.785], [4.443, 4.417, 6.768], [7.342, 6.794, 8.822], [3.986, 8.033, 11.231], [10.121, 8.766, 14.572], [0.474, 5.02, 11.826], [4.053, 10.207, 8.233], [3.452, 9.07, 7.23], [10.32, 10.194, 5.598], [0.429, 7.787, 6.881], [9.6, 4.135, 7.096], [6.541, 8.758, 12.533], [5.029, 10.513, 9.43], [0.727, 4.237, 5.141], [7.445, 4.801, 13.893], [4.875, 1.616, 9.652], [0.954, 8.628, 11.189], [1.226, 7.245, 8.23], [0.24, 4.218, 8.215], [6.635, 5.765, 14.947], [5.361, 7.169, 6.713], [0.87, 9.965, 8.053], [9.397, 2.346, 5.107], [9.209, 9.094, 13.227], [0.961, 1.419, 9.618], [4.699, 8.564, 6.326], [7.303, 9.315, 11.2], [9.644, 3.925, 5.509], [10.428, 0.563, 8.728], [3.826, 3.484, 10.942], [9.128, 10.506, 9.518], [4.219, 6.012, 6.646], [7.773, 5.666, 7.74], [6.551, 6.678, 5.721], [1.09, 1.239, 11.213], [3.693, 6.586, 10.63], [10.259, 3.758, 9.631], [0.819, 9.331, 6.553], [8.982, 5.193, 13.846], [2.749, 7.837, 8.068], [1.814, 3.294, 5.987], [8.231, 8.147, 8.98], [0.63, 10.208, 11.383], [7.858, 8.054, 13.312], [6.554, 4.908, 12.493], [3.656, 2.45, 12.272], [6.019, 4.172, 6.376], [0.948, 5.666, 8.326], [7.826, 9.558, 9.679], [6.567, 10.282, 8.978], [9.992, 1.498, 7.475], [2.916, 3.491, 13.239], [1.41, 1.772, 5.577], [4.764, 3.233, 9.613], [2.364, 9.515, 6.102], [7.235, 5.285, 6.231], [4.482, 10.558, 19.307], [2.585, 1.343, 11.768], [0.783, 7.868, 9.746], [10.103, 3.806, 11.246], [7.149, 4.673, 11.014], [4.112, 3.984, 8.293], [5.928, 7.349, 8.241], [10.37, 1.303, 5.893], [7.384, 6.107, 10.28], [10.635, 2.38, 11.846], [1.483, 3.366, 7.585], [10.214, 8.137, 12.204], [4.546, 9.447, 10.555], [8.492, 3.843, 11.351], [6.209, 3.84, 9.986], [8.346, 4.826, 5.114], [8.212, 5.383, 19.923], [3.038, 6.728, 21.971], [10.036, 1.477, 21.968], [8.258, 2.862, 20.17], [6.536, 9.255, 21.781], [3.051, 5.597, 17.929], [2.465, 8.466, 11.771], [2.936, 9.348, 19.723], [4.802, 8.133, 20.118], [1.281, 2.896, 20.072], [4.71, 7.27, 16.34], [10.037, 5.254, 23.356], [2.936, 8.118, 18.191], [8.285, 3.96, 23.728], [1.332, 5.355, 19.734], [1.287, 2.59, 22.25], [3.184, 2.694, 18.113], [4.786, 9.212, 23.736], [3.038, 5.252, 23.353], [6.52, 5.62, 17.943], [4.788, 2.59, 22.25], [1.197, 8.086, 20.149], [1.375, 10.574, 19.416], [9.756, 10.783, 17.816], [3.035, 4.001, 21.767], [8.32, 1.599, 18.608], [4.919, 2.807, 20.056], [1.291, 6.4, 23.787], [3.037, 1.474, 21.965], [8.287, 7.846, 22.268], [1.286, 3.96, 23.721], [4.752, 5.369, 19.803], [1.238, 6.758, 18.222], [8.287, 11.657, 23.784], [10.038, 6.73, 21.975], [6.531, 9.489, 19.642], [10.036, 10.51, 23.363], [9.402, 9.281, 16.379], [4.132, 4.16, 15.729], [4.787, 3.959, 23.722], [10.029, 4.005, 21.769], [8.244, 6.817, 18.413], [4.787, 6.399, 23.786], [-0.39, 9.527, 19.683], [10.028, 9.257, 21.782], [8.284, 9.214, 23.743], [8.428, 7.532, 16.432], [6.536, 4.003, 21.768], [5.284, 7.766, 12.237], [8.286, 2.593, 22.253], [6.511, 4.31, 19.698], [4.789, 7.842, 22.264], [6.538, 5.252, 23.356], [-0.358, 8.275, 18.098], [5.3, 1.686, 16.17], [6.687, 2.996, 18.087], [4.992, 1.68, 18.233], [3.037, 10.508, 23.36], [6.539, 6.728, 21.973], [1.288, 11.655, 23.781], [10.049, 4.259, 19.644], [4.786, 11.655, 23.782], [1.284, 9.214, 23.735], [8.289, 6.401, 23.788], [4.716, 6.914, 18.371], [3.012, 4.149, 19.565], [6.537, 10.508, 23.362], [9.926, 5.707, 18.17], [1.287, 7.843, 22.264], [6.538, 1.475, 21.968], [3.035, 9.253, 21.779], [8.278, 8.125, 20.029], [5.963, 9.668, 13.737], [6.1, 4.092, 16.244], [6.531, 8.012, 15.492], [7.221, 3.284, 14.549], [2.239, 6.287, 13.629], [9.867, 2.92, 18.126], [6.872, 1.028, 14.344], [1.802, 1.289, 16.074], [8.404, 10.65, 20.026], [6.478, 8.186, 18.131], [6.673, 10.961, 18.279], [0.128, 6.494, 14.094], [8.664, 10.586, 13.214], [3.412, 2.224, 15.135], [4.828, 1.769, 13.106], [7.731, 10.089, 15.816], [1.103, 6.598, 16.183], [3.145, 6.027, 15.58], [1.163, 1.686, 17.974], [2.583, 5.24, 11.895]]}, "run_times": ["melt and quench of 2 cells with the learned potential PET-MAD, 64 runs (164 atoms): 2,047 to 5,212 s each on 4 vCPUs (AMD EPYC, Intel Xeon).", "r²SCAN relaxation, 128 runs (164 atoms): 135 to 1,045 s each on 16 vCPUs (AMD EPYC, Intel Xeon).", "HSE06 single point, 4 runs (164 atoms): 810 to 1,024 s each on 16 vCPUs (Intel Xeon)."]}